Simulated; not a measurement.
{"formula": "La6GeSe4", "space_group": "Cmcm", "property": "relaxed structure and formation energy", "method": {"name": "r²SCAN+rVV10", "program": "dft", "known_error": "On compounds with a large volume per atom in our tests, it missed measured formation enthalpies by 0.06 eV per atom and volumes by 1.7% on average. Its competing phases and elements may have used any of our builds. Put on one zero, their energies agreed within 0.13 meV per atom in nine of ten, but about one magnetic run in fifty ended in another state."}, "notes": ["A learned potential took the relaxation's first steps, and DFT finished it. No distortion of lower symmetry was looked for, except any that an order of spins or orbitals brings, so the crystal may be unstable against one.", "The hull is built from a list of measured and predicted phases of these elements, in the same method. Most of those were relaxed by a learned potential and then loosely by DFT, which in a few left the potential's cell as it was.", "The states at the Fermi level are averaged over about 0.1 eV.", "A label such as La1 counts that element's sites, in the structure's order.", "The formation energy is relative to double hcp La, diamond Ge and trigonal Se.", "Our list of phases has no other structure of this formula, so none was compared."], "caution": "Some of these results are doubtful; see the notes after them.", "values": {"formation_energy_eV_per_atom": -1.821, "energy_above_hull_meV_per_atom": 68, "cohesive_energy_eV_per_atom": 5.48, "band_gap_eV": 0.0, "states_at_fermi_level_per_eV_per_atom": 0.57, "unenhanced_sommerfeld_coefficient_mJ_per_K2_per_mol_of_atoms": 1.35, "density_g_per_cm3": 6.23, "volume_Å3_per_atom": 29.59, "magnetic_order": "ferromagnetic", "kind_of_order_is_decided_in_this_method": false, "net_moment_μB_per_formula_unit": 1.78, "dimensions_of_bonding": 3, "is_polar": false, "nearest_neighbours_Å": {"La–Se": 2.96, "La–Ge": 3.05}, "neighbours": {"La1": "6 Se (2 at 2.98 and 4 at 3.02 Å) [LaSe₆ octahedron]", "La2": "2 Se at 2.96 Å and 2 Ge at 3.05 Å [LaSe₂Ge₂, with angles of 89, 108 and 130°]", "La3": "5 Se (4 at 3.04 and 1 at 3.06 Å) and 1 Ge at 3.75 Å [LaSe₅ square pyramid]", "La4": "3 Se (1 at 3.01 and 2 at 3.07 Å), 2 Ge at 3.21 Å and 1 La at 3.55 Å", "Ge": "8 La (2 at 3.05, 4 at 3.21 and 2 at 3.75 Å)", "Se1 and Se2": "6 La at 2.96 to 3.07 Å"}, "lowest_mixture_of_other_formulas": [{"formula": "La6GeSe5", "space_group": "C2/m", "share_of_atoms": 0.545, "formation_energy_eV_per_atom": -2.113, "structure_is_from": "Alexandria"}, {"formula": "La4GeSe3", "space_group": "I4/mmm", "share_of_atoms": 0.364, "formation_energy_eV_per_atom": -2.027, "structure_is_from": "Alexandria"}, {"formula": "La", "share_of_atoms": 0.091}], "energy_above_that_mixture_meV_per_atom": 68}, "structure": {"cell": {"a": 4.292, "b": 14.027, "c": 21.628}, "sites": [["La", "4a", 0, 0, 0], ["La", "4c", 0, 0.1755, 0.25], ["La", "8f", 0, 0.2716, 0.5898], ["La", "8f", 0, 0.4431, 0.1679], ["Ge", "4c", 0, 0.8298, 0.25], ["Se", "8f", 0, 0.0855, 0.1262], ["Se", "8f", 0, 0.3606, 0.0393]], "relaxed_in": "r²SCAN+rVV10", "before_relaxation": {"source": "a calculated one from the Alexandria database", "space_group": "Cmcm", "cell": {"a": 4.3, "b": 14.074, "c": 21.748}, "sites": [["La", "4a", 0, 0, 0], ["La", "4c", 0, 0.1748, 0.25], ["La", "8f", 0, 0.2736, 0.5876], ["La", "8f", 0, 0.4428, 0.1689], ["Ge", "4c", 0, 0.8308, 0.25], ["Se", "8f", 0, 0.0855, 0.1263], ["Se", "8f", 0, 0.3615, 0.0405]]}}, "notes_on_the_results": {"notes": ["A rougher run with slight opposed spins ended close enough in energy to parallel spins that those may not be the lowest, so the kind of order isn't decided.", "Through its 2 to 6 Se, each La shares edges with 0 to 12 La, and corners with 6 to 10 La (La–Se–La 84 to 179°). That count leaves out Ge.", "DFT often gives a metal weak moments that the real one lacks, so this one's may not be real."]}, "run_times": {"relaxation_and_ground_state": ["The learned potential PET-MAD, first guess at the structure, which DFT may not use (22 atoms): 13 s on 4 vCPUs (Intel Xeon).", "r²SCAN+rVV10 single point, 13 runs: from 16 s (22 atoms, 54 k-points, light settings) to 6.1 min (44 atoms, 48 k-points, spin-polarised, light settings) on 16 vCPUs (Intel Xeon), summing to 28 min.", "r²SCAN+rVV10 relaxation, 2 runs (22 atoms, 96 k-points): 1.8 min (9 steps) and 3.9 min (spin-polarised, 5 steps) on 16 vCPUs (Intel Xeon).", "r²SCAN+rVV10 single point with band energies (22 atoms, 160 k-points, bands at 86 k-points, spin-polarised): 4.3 min on 16 vCPUs (Intel Xeon).", "Together these used 10 vCPU-hours."]}}